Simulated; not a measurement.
{"formula": "Cs2Rb3TlBr6", "space_group": "C2/m", "property": "band gap", "method": {"name": "HSE06, without phonons or spin–orbit coupling, but for the values that name the coupling", "program": "dft", "known_error": "In our tests on ten halides of Tl or Pb, HSE06 without spin–orbit coupling missed the measured gap by 0.3 eV on average, either way."}, "notes": ["The change that spin–orbit coupling makes to the gap is from HSE06 made self-consistent with it.", "In our tests on five halides of Tl or Pb, HSE06's gap with the coupling was 0.4 to 1.0 eV narrower than the measured one.", "Coordinates of k are in the reciprocal axes of the conventional cell."], "values": {"band_gap_eV": 4.77, "gap_type": "indirect", "valence_top_at": "zone-boundary point k = (1, 0, −0.5)", "conduction_bottom_at": "zone-boundary point k = (0, 0, 0.5)", "least_direct_gap_eV": 4.83, "least_direct_gap_at": "zone-boundary point k = (0, 0, 0.5)", "band_gap_with_spin_orbit_eV": 4.49, "gap_type_with_spin_orbit": "indirect, but nearly direct", "least_direct_gap_with_spin_orbit_eV": 4.5}, "structure": {"cell": {"a": 21.387, "b": 4.888, "c": 9.837, "beta": 103.69}, "sites": [["Cs", "4i", 0.3352, 0, 0.1695], ["Rb", "2a", 0, 0, 0], ["Rb", "4i", 0.3322, 0, 0.6638], ["Tl", "2c", 0, 0, 0.5], ["Br", "4i", 0.1632, 0, 0.0936], ["Br", "4i", 0.1634, 0, 0.5704], ["Br", "4i", 0.4953, 0, 0.7405]], "relaxed_in": "r²SCAN+rVV10", "starting_structure": "a calculated one from the Alexandria database"}, "ground_state": {"method": "r²SCAN+rVV10", "program": "dft", "energy_above_hull_meV_per_atom": 30, "band_gap_eV": 4.22, "band_gap_with_spin_orbit_eV": 3.93, "magnetic_order": "none"}, "run_times": {"this_property": ["HSE06 single point with band energies, 2 runs (12 atoms): 5 s (10 k-points, bands at 1 k-point) and 21 s (15 k-points, bands at 7 k-points) on 16 vCPUs.", "HSE06+SOC single point with band energies (12 atoms, 10 k-points, bands at 1 k-point): 85 s on 16 vCPUs (Intel Xeon).", "Together these used 30 vCPU-minutes."]}}